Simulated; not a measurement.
{"formula": "V5Rh6Ga", "space_group": "Immm", "property": "electric field gradients and quadrupole couplings", "method": {"name": "r²SCAN", "program": "dft", "known_error": "In our tests on 74 crystals, none a known magnet or with a U, 83 quadrupole couplings lay typically 10% from the measured ones, but small ones can be far off, and in four salts with nearly degenerate d orbitals Fe's Mössbauer splittings were mostly 1.6 to 3 times too large."}, "notes": ["The gradients are for atoms at rest. Vzz is the tensor's principal value of largest size. A coupling is the size of eQVzz/h, for the isotope's tabulated quadrupole moment Q (Stone, IAEA, INDC(NDS)-0833, 2021). A site's number counts its element's sites in the structure's order.", "The gradients are those of the magnetic state, whose order, uneven filling of the orbitals or slight distortion can give a site a gradient or an asymmetry that the structure's symmetry forbids. Where it makes a site's atoms differ, the largest is given. An NQR line leaves out the hyperfine field of that order, which would split it.", "The remaining notes are on the crystal's structure and ground state.", "r²SCAN can give a metal moments that are too large, or that the real one lacks, and can choose the wrong order."], "caution": "Some of these results are doubtful; see the notes after them.", "structure": {"cell": {"a": 3.993, "b": 6.957, "c": 11.701}, "sites": [["V", "2a", 0, 0, 0], ["V", "4i", 0, 0, 0.3124], ["V", "4j", 0.5, 0, 0.146], ["Rh", "4h", 0, 0.2247, 0.5], ["Rh", "8l", 0, 0.2669, 0.1692], ["Ga", "2d", 0.5, 0, 0.5]], "relaxed_in": "r²SCAN", "starting_structure": "a calculated one from the Alexandria database"}, "values": {"sites": {"V1": {"Vzz_1e21_V_per_m2": 0.68, "asymmetry": 0.84, "isotope": "51V", "quadrupole_coupling_size_MHz": 0.85, "highest_NQR_line_MHz": 0.168}, "V2": {"Vzz_1e21_V_per_m2": 0.85, "asymmetry": 0.1, "isotope": "51V", "quadrupole_coupling_size_MHz": 1.07, "highest_NQR_line_MHz": 0.229}, "V3": {"Vzz_1e21_V_per_m2": -0.96, "asymmetry": 0.96, "isotope": "51V", "quadrupole_coupling_size_MHz": 1.21, "highest_NQR_line_MHz": 0.233}, "Rh1": {"Vzz_1e21_V_per_m2": 2.38, "asymmetry": 0.69}, "Rh2": {"Vzz_1e21_V_per_m2": 5.1, "asymmetry": 0.12}, "Ga": {"Vzz_1e21_V_per_m2": 1.19, "asymmetry": 0.81, "Vzz_axis": "along c", "isotope": "69Ga", "quadrupole_coupling_size_MHz": 4.91, "highest_NQR_line_MHz": 2.71}}}, "ground_state": {"method": "r²SCAN", "program": "dft", "energy_above_hull_meV_per_atom": 0, "magnetic_order": "antiferromagnetic", "kind_of_order_is_decided_in_this_method": false}, "notes_on_the_results": {"notes": ["By Löwdin's projections, Ga's p orbital along the axis of Vzz holds 0.89 electrons, and the two across it 0.88 each on average. These counts move charge from anions to cations, so they compare only between sites with like neighbours, and to about 0.03 electron. In our tests an imbalance of under 0.2 electron followed the gradient poorly.", "At V1, V2, V3, Rh1 and Rh2, a coarser mesh of k-points may change the gradient by up to a quarter, or by 0.04 × 10²¹ V/m² where it is small.", "Where the asymmetry is near 1, Vzz's sign and axis say little.", "The remaining notes are on the crystal's structure and ground state.", "The magnetic order is undecided, since the lowest states are too close to rank with confidence."]}, "run_times": {"this_property": ["r²SCAN single point with electric field gradients, 2 runs (24 atoms, spin-polarised): 2.0 min (320 k-points) and 3.5 min (576 k-points) on 16 vCPUs (AMD EPYC).", "r²SCAN single point (24 atoms, 320 k-points, spin-polarised): 2.7 min on 16 vCPUs (AMD EPYC).", "Together these used 2.2 vCPU-hours."]}}